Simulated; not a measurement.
{"formula": "NaLaFeWO6", "space_group": "P2_1", "property": "vacancy", "of": {"defect": "Na vacancy", "charge": 0}, "method": {"name": "r²SCAN+U (U = 2.5 eV on Fe and 3 eV on W) supercell, relaxed in a fixed cell", "program": "dft", "known_error": ""}, "notes": ["Only the neutral defect was calculated, though in a crystal with a gap a charged one may cost less.", "The values leave out spin–orbit coupling.", "The remaining notes are on the crystal's structure and ground state.", "In our tests on oxides, the gap in r²SCAN with a U missed measured ones by 0.5 eV on average, and was about as often too wide as too narrow.", "With spin–orbit coupling a gap in r²SCAN+U is usually too narrow, so it needn't be nearer the real one than the gap without.", "r²SCAN+U can choose the wrong magnetic order, or give one to a crystal that really has none."], "caution": "The crystal's structure or ground state is in some doubt; see the notes after the results.", "structure": {"cell": {"a": 5.594, "b": 5.629, "c": 7.818, "beta": 90.08}, "sites": [["Na", "2a", 0.2411, 0, 0.4997], ["La", "2a", 0.2555, 0.9378, -0.0006], ["Fe", "2a", 0.2506, 0.47, 0.2545], ["W", "2a", 0.2489, 0.4728, 0.7312], ["O", "2a", 0.0198, 0.777, 0.2804], ["O", "2a", 0.0629, 0.7508, 0.718], ["O", "2a", 0.1717, 0.4879, 0.9963], ["O", "2a", 0.3349, 0.4523, 0.507], ["O", "2a", 0.4556, 0.2117, 0.8018], ["O", "2a", 0.485, 0.1786, 0.1981]], "relaxed_in": "r²SCAN+U (U = 2.5 eV on Fe and 3 eV on W)", "starting_structure": "a calculated one from the Materials Project"}, "values": {"formation_energy_with_its_atom_put_in_its_element_eV": null, "element_as": null, "change_of_net_moment_muB": null}, "ground_state": {"method": "r²SCAN+U", "program": "dft", "energy_above_hull_meV_per_atom": 0, "magnetic_order": "antiferromagnetic"}, "notes_on_the_results": {"notes": ["Its energy isn't settled. Of the 35 atoms over 5.0 Å away, it moves 16 by more than the 0.5 Å that is allowed. The largest such move is O's 0.89 Å, so the supercell may be too small for it, or the crystal unstable. It changes how the orbitals are filled over 5.0 Å away, so the supercell has left the crystal's state. In a supercell of 80 atoms that repeats every 11.1 Å, the calculation gave 2.45 eV for the vacancy, against bcc Na (space group Im-3m). The vacancy is set against the supercell relaxed without it, which lies 0.03 eV above the undistorted crystal. The cell's net moment changed by 1.00 μB. A lone vacancy's energy in this crystal may be very different, so nothing here counts as a value. A learned potential (PET-OMat) gave DFT its first guess.", "The remaining notes are on the crystal's structure and ground state.", "The lowest calculated mixture of competing phases rests on the fitted energy of Fe, with which that metal's compounds are usually off by 0.1 eV for each of its atoms, and seldom by over 0.3. Alloys and other metal-rich compounds of Fe are left out in r²SCAN+U, and one of them might lower the mixture.", "The ground state's band edges weren't searched for again with spin–orbit coupling, so its gap with that may be too wide."]}, "run_times": {"this_property": ["The learned potential PET-OMat, relaxations of a supercell with a vacancy (79 atoms, 1 defect position): 1.9 min on 16 vCPUs (Intel Xeon).", "r²SCAN+U relaxation in a fixed cell, 4 runs (9 k-points, spin-polarised): from 3.6 min (79 atoms, 8 steps) to 6.2 min (80 atoms, 11 steps) on 16 vCPUs, summing to 18 min.", "r²SCAN+U single point, 4 runs (spin-polarised): from 16 s (40 atoms, 18 k-points) to 2.5 min (80 atoms, 16 k-points) on 16 vCPUs (AMD EPYC), summing to 4.6 min.", "Together these used 6.6 vCPU-hours.", "Its runs, timed or not, include those on the perfect crystal, but not any shared ones behind its element's energy."]}}